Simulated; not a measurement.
{"formula": "RbLi3Zn4F12", "space_group": "Im-3", "property": "relaxed structure and formation energy", "method": {"name": "r²SCAN", "program": "dft", "known_error": "On oxides and halides in our tests, it missed measured formation enthalpies by 0.07 eV per atom and volumes by 1% on average. Its competing phases and elements may have used any of our builds. Put on one zero, their energies agreed within 0.13 meV per atom in nine of ten, but about one magnetic run in fifty ended in another state."}, "notes": ["A learned potential took the relaxation's first steps, and DFT finished it. No distortion of lower symmetry was looked for, except any that an order of spins or orbitals brings, so the crystal may be unstable against one.", "The hull is built from a list of measured and predicted phases of these elements, in the same method. Most of those were relaxed by a learned potential and then loosely by DFT, which in a few left the potential's cell as it was.", "The formation energy is relative to bcc Rb, bcc Li, hcp Zn and F₂ molecules.", "Our list of phases has no other structure of this formula, so none was compared.", "The gap of a halide in r²SCAN is typically 25 to 35% too narrow, by our tests."], "values": {"formation_energy_eV_per_atom": -2.778, "energy_above_hull_meV_per_atom": 44, "cohesive_energy_eV_per_atom": 3.87, "band_gap_eV": 4.97, "gap_is_direct": false, "least_direct_gap_eV": 5.02, "density_g_per_cm3": 4.43, "volume_Å3_per_atom": 11.16, "magnetic_order": "none", "dimensions_of_bonding": 3, "is_polar": false, "nearest_neighbours_Å": {"Li–F": 1.98, "Zn–F": 2.04, "Rb–F": 2.78}, "neighbours": {"Rb": "12 F at 2.78 Å [RbF₁₂ icosahedron]", "Li": "4 F at 1.98 Å [LiF₄ square]", "Zn": "6 F at 2.04 Å [ZnF₆ octahedron, angles 87 to 93°]", "F": "1 Li at 1.98 Å, 2 Zn at 2.04 Å and 1 Rb at 2.78 Å"}, "shortest_distances_of_other_pairs_Å": {"Rb–Zn": 3.31, "Li–Zn": 3.31, "Rb–Li": 3.82, "Li–Li": 3.82, "Zn–Zn": 3.82}, "lowest_mixture_of_other_formulas": [{"formula": "ZnF2", "space_group": "P4_2/mnm", "share_of_atoms": 0.45, "formation_energy_eV_per_atom": -2.591, "structure_is_from": "the Materials Project"}, {"formula": "LiF", "space_group": "Fm-3m", "share_of_atoms": 0.3, "formation_energy_eV_per_atom": -3.171, "structure_is_from": "the Materials Project"}, {"formula": "RbZnF3", "space_group": "Pm-3m", "share_of_atoms": 0.25, "formation_energy_eV_per_atom": -2.817, "structure_is_by_analogy": true}], "energy_above_that_mixture_meV_per_atom": 44}, "structure": {"cell": {"a": 7.642}, "sites": [["Rb", "2a", 0, 0, 0], ["Li", "6b", 0, 0.5, 0.5], ["Zn", "8c", 0.25, 0.25, 0.25], ["F", "24g", 0, 0.1822, 0.3152]], "relaxed_in": "r²SCAN", "before_relaxation": {"source": "a calculated one from the Alexandria database", "space_group": "Im-3", "cell": {"a": 7.789}, "sites": [["Rb", "2a", 0, 0, 0], ["Li", "6b", 0, 0.5, 0.5], ["Zn", "8c", 0.25, 0.25, 0.25], ["F", "24g", 0, 0.1819, 0.3148]]}}, "notes_on_the_results": {"notes": ["Through its 4 F, Li shares corners with 8 Zn. Through its 6 F, Zn shares corners with 6 Li and 6 Zn (Zn–F–Zn 139°). That count leaves out Rb.", "No moments survive from a start with parallel spins.", "The band gap is indirect, from H to Γ. The least direct gap lies at Γ."]}, "run_times": {"relaxation_and_ground_state": ["The learned potential PET-MAD, first guess at the structure, which DFT may not use (20 atoms): 10 s on 4 vCPUs (AMD EPYC).", "r²SCAN single point, 2 runs (20 atoms): 13 s (6×6×6 k-mesh) and 15 s (4×4×4 k-mesh, spin-polarised) on 4 vCPUs.", "r²SCAN relaxation (20 atoms, 4×4×4 k-mesh, 5 steps): 20 s on 4 vCPUs (Intel Xeon).", "r²SCAN single point with band energies, 2 runs (20 atoms, 4×4×4 k-mesh): 19 s (bands at 4 k-points) and 26 s (bands at 23 k-points) on 4 vCPUs (Intel Xeon).", "Together these used 6.9 vCPU-minutes."]}}